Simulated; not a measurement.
{"formula": "Ti3Rh2Zn", "space_group": "P-3m1", "property": "optical response and colour of a metal", "method": {"name": "r²SCAN", "program": "dft", "known_error": "In our tests on 21 metals, its reflectance near 633 nm missed the measured one by 4 percentage points in the median, but by 19 to 28 in copper, TiN and AuAl₂, and in an earlier test by 38 in VN."}, "notes": ["The spectrum is that of independent particles, without local fields or spin–orbit coupling. The free electrons' damping isn't calculated, but taken as 0.1 eV. The transitions between bands are smeared by 0.1 eV, and their lifetimes, which would smooth peaks and dips, are left out.", "A reflectance is a flat surface's at normal incidence, and the colour is that of its mirror reflection in daylight. They and ε are means over polarisations. The film is free-standing and has that mean ε, and the sunlight is AM1.5G. The sphere is far smaller than the wavelength, and a value for a range is a mean over photon energy. The dip is the lowest clear local minimum from 390 to 750 nm, and its place is only rough.", "The lowest plasmon is taken as the first energy at which ε₁ rises through zero with an ε₂ under 2, or under 5 if that zero is sharp. The strongest peak of energy loss can lie far higher. Over 8 eV ε₁ often grazes zero, so the plasmon can be many eV wide, and another zero could have counted. Its energy hasn't been tested against measurement."], "values": {"unscreened_plasma_energy_of_free_electrons_eV": 4.12, "least_unscreened_plasma_energy_over_polarisations_eV": 3.72, "polarisation_of_plasmon_and_onset": "across c", "lowest_plasmon_eV": 14.67, "interband_onset_eV": null, "reflectance_percent": {"450 nm": 48, "550 nm": 48, "633 nm": 56, "650 nm": 57}, "permittivity_at_633_nm": {"ε1": -3.1, "ε2": 18}, "dip_in_reflectance": {"wavelength_nm": 490, "reflectance_percent": 45}, "interband_ε2": {"0.5 eV": 82, "0.75 eV": 61, "1 eV": 46, "1.25 eV": 39, "1.5 eV": 23, "2 eV": 17, "3 eV": 16, "5 eV": 11}, "plasmonic_quality_−ε1/ε2_at_633_nm": 0.18, "colour_CIELAB": {"L*": 75, "a*": 5, "b*": 1, "C*": 5}, "sunlight_absorbed_by_an_opaque_piece_percent": 40, "daylight_through_a_10_nm_film_percent": 28, "width_of_hyperbolic_range_eV": 0.0, "absorption_of_a_small_sphere_in_water_um2_per_um3": {"400 to 700 nm": 15, "700 to 1350 nm": 4.7}, "mean_interband_ε2_from_800_to_2500_nm": 48}, "structure": {"cell": {"a": 4.351, "c": 5.532}, "sites": [["Ti", "1a", 0, 0, 0], ["Ti", "2d", "1/3", "2/3", 0.3152], ["Rh", "2d", "1/3", "2/3", 0.7821], ["Zn", "1b", 0, 0, 0.5]], "relaxed_in": "r²SCAN", "starting_structure": "a calculated one from the Alexandria database"}, "ground_state": {"method": "r²SCAN", "program": "dft", "energy_above_hull_meV_per_atom": 86, "magnetic_order": "none"}, "notes_on_the_results": {"notes": ["The free electrons' plasma energy is 4.12 eV (4.3 across c and 3.7 along c). The plasmon is given for light polarised across c, where the crystal conducts best. That polarisation's ε₁ first rises through zero at 2.13 eV, but with an ε₂ of 13 that is too damped to count as a plasmon. The lowest zero that is sharp, or has little loss, is the plasmon at 14.67 eV.", "Up to 8 eV, the mean ε₂ of the transitions between bands has a local peak of 5.0 at 7.6 eV. For light polarised across c, the ε₂ of the transitions between bands is already over 1 at 0.3 eV, the lowest energy that is looked at, so no onset is given. A clear window, in which it stays under 1 just above the plasmon, is looked for only where the plasmon lies under 5 eV.", "At 633 nm, depending on the polarisation, it reflects 54% across c and 58% along c, a contrast of 4 points.", "The absorption of a small sphere of it in water has no strong, clear peak between 0.5 and 5 eV, but rises to 48 μm² per μm³ by 5 eV. The sphere's plasmon needs ε₁ near −3.5 and a small ε₂.", "From 0.48 eV to 0.91 eV, ε₁ is negative for one polarisation and positive for another, and that is the widest of several such stretches. But to count as hyperbolic it has to be larger in size than ε₂ in both, and no such range is 0.05 eV wide. Within that stretch it comes nearest at 0.80 eV, where ε is −23 + 66i across c and 5.7 + 53i along c."]}, "run_times": {"this_property": ["r²SCAN single point with independent-particle optics (6 atoms, 800 k-points, 96 bands, k·p interpolation between the k-points): 39 s on 4 vCPUs (AMD EPYC)."]}}